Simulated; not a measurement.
{"formula": "KLuW2O8", "space_group": "C2/c", "property": "relaxed structure and ground state", "method": {"name": "optB88-vdW", "program": "VASP 6.6.1", "in_general": "The crystal is relaxed with density functional theory in VASP, a plane-wave PAW code, using optB88-vdW, a nonlocal van der Waals functional, with spin. DFT starts from a learned potential's guess (PET-MAD or PET-OMat) where that lies near the starting structure, and from the starting structure too where the guess goes far. A few collinear magnetic orders are tried wherever a moment survives, and the relaxation keeps the starting symmetry unless such an order lowers it. All this is at 0 K, for perfectly ordered crystals, without zero-point energy, spin–orbit coupling or a Hubbard U. VASP gives the energies, forces and stresses, and our own optimiser moves the atoms and the cell, with the stress corrected for the finite cutoff."}, "structure": {"cell": {"a": 10.688, "b": 10.287, "c": 7.512, "beta": 130.82}, "sites": [["K", "4e", 0, 0.2021, 0.25], ["Lu", "4e", 0, 0.7728, 0.25], ["W", "8f", 0.1981, 0.5, 0.2347], ["O", "8f", 0.0219, 0.39, 0.9675], ["O", "8f", 0.1245, 0.0852, 0.6871], ["O", "8f", 0.1924, 0.4238, 0.4464], ["O", "8f", 0.2205, 0.1585, 0.1207]], "relaxed_in": "optB88-vdW", "starting_structure": "a measured one from the Crystallography Open Database", "before_relaxation": {"space_group": "C2/c", "cell": {"a": 10.591, "b": 10.245, "c": 7.5, "beta": 130.73}, "sites": [["K", "4e", 0, 0.201, 0.25], ["Lu", "4e", 0, 0.7718, 0.25], ["W", "8f", 0.1971, 0.4999, 0.2356], ["O", "8f", 0.0233, 0.3894, 0.9686], ["O", "8f", 0.1266, 0.083, 0.6891], ["O", "8f", 0.1901, 0.4232, 0.4421], ["O", "8f", 0.2212, 0.1588, 0.1218]]}}, "values": {"volume_Å3_per_atom": 13.02, "density_g_per_cm3": 7.54, "formation_energy_eV_per_atom": -2.808, "band_gap_eV": 3.46, "least_direct_gap_eV": 3.48, "magnetic_order": "none"}, "measured": ["Measured at an unlisted temperature: a = 10.591 Å, b = 10.245 Å, c = 7.500 Å and β = 130.73° (Wang et al., Crystal Growth & Design, 2005; COD 4505086). The relaxed volume is 1.4% larger. In the measured cell, the relaxed fractional coordinates put every atom within 0.03 Å of its measured place."], "notes_on_the_results": {"notes": ["Relaxed KLuW₂O₈: space group C2/c, 24 atoms in the primitive cell, 13.02 Å³ per atom, 7.54 g/cm³", "Neighbours: K has 12 O at 2.76 to 3.40 Å [2 more O at 3.85 Å]. Lu has 8 O (6 at 2.22 to 2.29 and 2 at 2.73 Å). W has 6 O at 1.80 to 2.27 Å [WO₆ octahedron, uneven bonds, angles 73 to 104°]. O1 has 2 W at 1.98 and 2.11 Å, 1 Lu at 2.24 Å and 1 K at 2.99 Å. O2 has 1 W at 1.80 Å, 1 Lu at 2.22 Å and 2 K at 2.88 and 3.40 Å. O3 has 2 W at 1.81 and 2.27 Å (134° apart) and 2 K at 2.76 and 2.81 Å. O4 has 1 W at 1.83 Å, 2 Lu at 2.29 and 2.73 Å and 1 K at 3.11 Å. The shortest W–W distance is 3.29 Å, Lu–W 3.56 Å, K–W 3.66 Å and K–Lu 3.76 Å.", "Formation energy: −2.808 eV per atom, from bcc K (space group Im-3m), hcp Lu (space group P6_3/mmc), bcc W (space group Im-3m) and O₂ molecules.", "Magnetism: no moments survive from a start with parallel spins.", "Band gap (optB88-vdW): 3.46 eV, indirect, from a point near k = (0.26, 0.44, −0.18) to a point near k = (0, 0.45, 0). At their nearest, the two edges' k-points lie 0.17 Å⁻¹ apart. The least direct gap is 3.48 eV, at a point near k = (0, 0.45, 0). Here k is in the reciprocal axes of the conventional cell."]}, "run_times": {"this_calculation": ["VASP, optB88-vdW single point, 2 runs (24 atoms): 1.7 min (16 k-points, spin-polarised, light settings) and 3.9 min (4×4×4 k-mesh) on 32 vCPUs.", "The learned potential PET-OMat, finite-difference Hessian to precondition DFT's relaxation (24 atoms): 15 s on 4 vCPUs (AMD EPYC).", "VASP, optB88-vdW relaxation (24 atoms, 16 k-points, 5 steps): 6.1 min on 32 vCPUs (AMD EPYC).", "VASP, optB88-vdW single point with band energies (24 atoms, 3×3×3 k-mesh, bands at 132 k-points): 8.6 min on 32 vCPUs (Intel Xeon).", "Together these used 11 vCPU-hours."]}}